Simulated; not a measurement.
{"formula": "Mn5GeB2", "space_group": "I4/mcm", "property": "surface energy and work function", "of": {"face": "(1 0 1)", "terminations": ["Mn, with Ge at 0.26 Å beneath it as cut", "B, with Mn at 0.39 Å and Mn at 0.59 Å beneath it as cut"]}, "method": {"name": "r²SCAN on a slab", "program": "dft", "known_error": "In our r²SCAN tests on four faces of Fe and Ni, work functions were 0.25 to 1.0 eV too low, and Fe's mean surface energy matched measurement; other magnets' are untested."}, "notes": ["The slab was started in the crystal's magnetic order, and no other was tried at the face.", "The surface stress is rough: in our test on one face of a metal, it went from 0.8 to 1.9 N/m with the mesh and the thickness.", "The moments are sizes, for each element's outermost atoms, however deep those lie. Each is within a sphere whose radius is about 0.4 of its atom's shortest bond, so a change in that bond at the face changes the value by that alone.", "The slab's two sides differ, so its energy and stress are their means, and any pair of numbers is in the order of the terminations.", "The slab is bare and stoichiometric. A learned potential (PET-OMat) chose its cut and starting positions, from which r²SCAN relaxed it, with its middle held. A reconstruction may have been missed, and no other thickness was tried.", "The remaining notes are on the crystal's structure and ground state.", "r²SCAN can give a metal moments that are too large, or that the real one lacks, and can choose the wrong order."], "structure": {"cell": {"a": 5.645, "c": 10.761}, "sites": [["Mn", "4c", 0, 0, 0], ["Mn", "16l", 0.1706, 0.6706, 0.1314], ["Ge", "4a", 0, 0, 0.25], ["B", "8h", 0.3818, 0.8818, 0]], "relaxed_in": "r²SCAN", "starting_structure": "a calculated one from the Alexandria database", "slab": {"atoms": 48, "thickness_A": 15.0, "surface_cell": {"a": 5.64, "b": 6.7, "gamma": 114.9}}}, "values": {"mean_surface_energy_J_per_m2": 2.11, "work_function_eV": [3.96, 4.36], "mean_tensile_surface_stress_averaged_over_directions_N_per_m": 1.1, "outer_atoms_move_out_from_slab_middle_A": [{"Mn": 0.01}, {"B": -0.17}], "moment_within_spheres_of_topmost_atoms_μB": [{"Mn": 3.57}, {"Mn": 3.63}], "their_moment_within_spheres_in_the_crystal_μB": [{"Mn": 2.65}, {"Mn": 2.65}]}, "ground_state": {"method": "r²SCAN", "program": "dft", "energy_above_hull_meV_per_atom": 53, "magnetic_order": "ferromagnetic"}, "notes_on_the_results": {"notes": ["The cut breaks 37.9 Mn–Mn (2.53 to 2.96 Å), 20.4 Mn–B (2.18 to 2.26 Å) and 14.6 Mn–Ge (2.45 to 2.69 Å) bonds per nm², for the two new faces together.", "Another cut of this face gives 2.1 J/m².", "Another cut of this face gives 2.1 J/m², as the mean of its two sides."]}, "run_times": {"this_property": ["The learned potential PET-OMat, first guess at the structure, which DFT may not use (16 atoms): 9 s on 4 vCPUs (AMD EPYC).", "The learned potential PET-OMat, screening and relaxations of candidate slabs, 3 runs (at most 96 atoms): from 56 s (1 face) to 2.1 min (13 faces) on 16 vCPUs (Intel Xeon), summing to 4.1 min.", "r²SCAN relaxation in a fixed cell, 7 runs (spin-polarised, cell with vacuum): from 47 s (32 atoms, 49 k-points, 5 steps) to 20 min (96 atoms, 21 k-points, 7 steps) on 16 vCPUs, summing to 50 min.", "r²SCAN single point, 9 runs (spin-polarised): from 48 s (32 atoms, 100 k-points, cell with vacuum) to 8.1 min (96 atoms, 45 k-points, cell with vacuum) on 16 vCPUs, summing to 35 min.", "r²SCAN single point (16 atoms, 1,300 k-points, spin-polarised): 6 s on one H100 GPU.", "r²SCAN single point, 2 runs (16 atoms, spin-polarised): 87 s (1,377 k-points) and 2.4 min (1,170 k-points) on 16 vCPUs.", "Together these used 25 vCPU-hours and 6 s of an H100.", "These runs were for 7 cuts of its faces together."]}}